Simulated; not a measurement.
{"formula": "Ti", "space_group": "P6_3/mmc", "property": "sound speeds, the Debye temperature, and rough estimates of the thermal conductivity", "method": {"name": "Christoffel's equation for sound, starting from the crystal as relaxed in r²SCAN", "program": "VASP 6.6.1", "run_in": "r²SCAN", "by_quantity": ["Debye temperature, longitudinal speed of sound, transverse speed of sound: r²SCAN, from the elastic constants"], "in_general": "The elastic constants, from strained cells in the ground state's own method, give the speeds and the Debye temperature. Cahill's model gives the conductivity of a glass, and Slack's formula a rough one for the crystal, with no scattering calculated and the anharmonicity guessed from Poisson's ratio. In our test on 51 measured crystals, with r²SCAN's elastic constants, Slack's was typically off by a factor of 2.6, either way. The ground state's own program gives the stresses. Our own scripts fit the elastic constants to them, and apply the published formulas."}, "values": {"longitudinal_sound_speed_of_a_polycrystal_in_km/s": 6.41, "shear_sound_speed_of_a_polycrystal_in_km/s": 3.42, "Debye_mean_of_the_sound_speeds_in_km/s": 3.82, "highest_sound_speed_in_any_direction_in_km/s": 6.56, "lowest_sound_speed_in_any_direction_in_km/s": 3.35, "acoustic_impedance_of_a_polycrystal_in_MRayl": 29.4, "Debye_temperature_from_the_elastic_constants_in_K": 439, "least_lattice_thermal_conductivity_at_300_K_by_Cahill's_model_in_W/(m_K)": 0.95, "lattice_thermal_conductivity_at_300_K_by_Slack's_formula_in_W/(m_K)": null}, "structure": {"cell": {"a": 2.936, "c": 4.637}, "sites": [["Ti", "2c", "1/3", "2/3", 0.25]], "relaxed_in": "r²SCAN", "starting_structure": "a measured one from the Crystallography Open Database"}, "notes_on_the_results": {"notes": ["Sound, from the elastic constants by VASP's r²SCAN: in a polycrystal 6.41 km/s lengthwise and 3.42 in shear, from a bulk modulus of 117 GPa, a shear modulus of 53.6 GPa and a density of 4.59 g/cm³. Its acoustic impedance is 29.4 MRayl.", "The three waves' speeds in km/s are 6.43, 3.37 and 3.35 along a; 6.56, 3.37 and 3.37 along c. Over all directions they range from 3.35 to 6.56.", "Debye temperature: 439 K, from a mean speed of 3.82 km/s, which is over the single crystal's directions and weights the slowest waves most.", "Cahill's model gives 0.95 W/(m K) at 300 K for the conductivity that its lattice would have as a glass, which is roughly the least that it could have.", "In r²SCAN it is a metal, whose electrons carry and scatter heat, so Slack's estimate is left out."]}, "run_times": {"this_calculation": ["The learned potential PET-OMat, finite-difference Hessian to precondition DFT's relaxation, 4 runs (2 atoms): 1 to 8 s each on 4 vCPUs (Intel Xeon), summing to 18 s.", "VASP, r²SCAN relaxation in a fixed cell for the elastic constants, 2 runs (2 atoms, 14,112 k-points, 1 step): 41 to 77 s each on 16 vCPUs (AMD EPYC).", "VASP, r²SCAN relaxation in a fixed cell for the elastic constants, 2 runs (2 atoms, 14,112 k-points): 7.3 min (3 steps) and 21 min (5 steps) on 32 vCPUs (AMD EPYC).", "Together these used 16 vCPU-hours."]}}